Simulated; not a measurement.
{"formula": "TiTa2Rh5", "space_group": "Pbam", "property": "plasma frequency and Fermi velocity", "method": {"name": "r²SCAN", "program": "The DFT code and BoltzTraP2 26.3.1", "known_error": "In our tests on 28 metals, its plasma frequencies missed the measured ones by 13% in the median and were mostly too high, most of all in the magnets Fe and FeSn, at 1.7 and 2.6 times the measured."}, "notes": ["BoltzTraP2 interpolated the bands from 1020 irreducible k-points. The sums over the Fermi surface are at 300 K, without spin–orbit coupling. The plasma frequency is Drude's, unscreened. All electrons are taken to have one mean free path λ, which isn't calculated. Correlations that make electrons heavier are left out."], "structure": {"cell": {"a": 5.439, "b": 10.672, "c": 4.117}, "sites": [["Ti", "2a", 0, 0, 0], ["Ta", "4h", 0.1698, 0.3551, 0.5], ["Rh", "2c", 0, 0.5, 0], ["Rh", "4g", 0.0856, 0.7599, 0], ["Rh", "4h", 0.1861, 0.1051, 0.5]], "relaxed_in": "r²SCAN", "starting_structure": "a calculated one from the Alexandria database"}, "values": {"plasma_frequency_eV": 2.42, "rms_fermi_velocity_1e5_m_per_s": 2.11, "resistivity_times_mean_free_path_1e-16_ohm_m2": 19.4, "lowest_plasma_frequency_eV": 2.13, "highest_plasma_frequency_eV": 2.67, "resistivity_times_mean_free_path_along_best_axis_1e-16_ohm_m2": 16.2, "resistivity_times_mean_free_path_along_worst_axis_1e-16_ohm_m2": 24.7}, "ground_state": {"method": "r²SCAN", "program": "dft", "energy_above_hull_meV_per_atom": 11, "magnetic_order": "none"}, "notes_on_the_results": {"notes": ["The plasma frequency is 2.67 eV along b, 2.44 along c and 2.13 along a, with a root mean square of 2.42. On their own k-mesh, these sums have 0.75 states per eV and atom at the Fermi level.", "The resistivity times λ is 16.2 × 10⁻¹⁶ Ω m² along b, 19.1 along c and 24.7 along a, with a harmonic mean of 19.4."]}, "run_times": {"this_property": ["r²SCAN single point with band energies, 8 runs (16 atoms, 180 k-points): from 11 s (bands at 64 k-points) to 42 s (bands at 320 k-points) on 16 vCPUs (AMD EPYC), summing to 3.8 min.", "BoltzTraP2, band interpolation and Boltzmann transport, 4 runs (16 atoms, 10 bands): from 4 s (165 irreducible k-points) to 11 s (1,020 irreducible k-points) on 4 vCPUs (AMD EPYC), summing to 26 s.", "Together these used 63 vCPU-minutes."]}}